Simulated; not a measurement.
{"formula": "MnIrGe2", "space_group": "Pmmn", "property": "magnetic ground state among collinear orders", "method": {"name": "r²SCAN", "program": "dft", "known_error": "On metals of V to Ni other than oxides and halides in our tests, it told rightly whether a magnet has a net moment or is an antiferromagnet in 82 of 96, made strong magnets' net moments 14% too large on average, and gave moments to 13 of 22 that have no magnetic order. Its competing phases and elements may have used any of our builds. Put on one zero, their energies agreed within 0.13 meV per atom in nine of ten, but about one magnetic run in fifty ended in another state."}, "notes": ["The moments are spins alone, and a site's is that within a sphere whose radius is about 0.4 of its atom's shortest bond.", "A label such as Ge1 counts that element's sites, in the structure's order.", "The values with spin–orbit coupling rest on a further run, with no atom moved and the spins started along c. All the others leave it out.", "Moments that are too large can reverse the polarisation's sign, as they do in iron.", "In our tests r²SCAN made most magnetic metals' net moments too large, a few by over half. A weak moment can be several times too large, and even a large one may not be real."], "caution": "Some of these results are doubtful; see the notes after them.", "structure": {"origin_choice": 2, "cell": {"a": 3.036, "b": 3.709, "c": 10.483}, "sites": [["Mn", "2a", 0.25, 0.25, 0.08], ["Ir", "2b", 0.25, 0.75, 0.6733], ["Ge", "2a", 0.25, 0.25, 0.8406], ["Ge", "2b", 0.25, 0.75, 0.4199]], "relaxed_in": "r²SCAN", "starting_structure": "a calculated one from the Alexandria database"}, "values": {"magnetic_order": "ferromagnetic", "kind_of_order_is_decided_in_this_method": false, "net_moment_μB_per_formula_unit": 3.18, "magnetisation_T": 0.63, "site_moments_μB": {"Mn": 3.24, "Ir": 0.12, "Ge1": -0.13}, "spin_polarisation_at_fermi_level_percent": -2, "with_spin_orbit": {"sizes_of_spin_moments_μB": {"Mn": 3.25}, "net_spin_moment_μB_per_formula_unit": 3.18}, "without_it_on_the_same_k_points": {"sizes_of_spin_moments_μB": {"Mn": 3.25}, "net_spin_moment_μB_per_formula_unit": 3.19}, "list_of_orders": [{"order": "parallel spins", "energy_meV_per_magnetic_atom": 0}, {"order": "spins opposed in none of the Mn–Mn pairs at 2.92 Å and all at 9.14 Å", "energy_meV_per_magnetic_atom": 6.3}, {"order": "spins opposed in half of the Mn–Mn pairs at 2.92 Å and half at 9.14 Å", "energy_meV_per_magnetic_atom": 65}, {"order": "spins opposed in 3/4 of the Mn–Mn pairs at 2.92 Å and 3/4 at 9.14 Å", "energy_meV_per_magnetic_atom": 98}, {"order": "spins opposed in all of the Mn–Mn pairs at 2.92 Å and all at 9.14 Å", "energy_meV_per_magnetic_atom": 114}]}, "ground_state": {"method": "r²SCAN", "program": "dft", "energy_above_hull_meV_per_atom": 147}, "notes_on_the_results": {"notes": ["By their coarse meshes of k-points, the list's energies can be several meV off.", "The polarisation is averaged over about 0.1 eV, and is negative since it favours the minority spin.", "The magnetic order is undecided, since the lowest states are too close to rank with confidence. One of them has opposed spins and no net moment, and the values are for another.", "This is the lowest state found from nine collinear starts. The list's distances and energies, per Mn, are from rougher runs with fewer k-points, on the structure relaxed from parallel spins. With the two compared states relaxed and with the full k-points, the best other state lies 0.4 meV per Mn higher. The list leaves out further states, from +102 up."]}}